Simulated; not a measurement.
{"formula": "YNbFe4", "space_group": "F-43m", "property": "magnetic moments under pressure", "method": {"name": "r²SCAN, from cells of slightly less and more volume with the shape and atoms relaxed, at 0 K", "program": "dft", "known_error": "In our tests of r²SCAN on three strongly magnetic metals, the net moment's fall with pressure was within 12% of the measured one in two of them, but three times too small in YFe₂, and in 29 crystals whose d ln m/d ln V was 1 or more, another meta-GGA found no magnetic order in half, and typically differed by a factor of two in the rest."}, "notes": ["The remaining notes are on the crystal's structure and ground state.", "r²SCAN puts the magnetic metals Cr, Fe and Co too low in energy beside many of their compounds, so one that has been made can seem unstable, most of all where that element is among its competing phases.", "r²SCAN can give a metal moments that are too large, or that the real one lacks, and can choose the wrong order."], "values": {"log_moment_slope_with_log_volume": 1.11, "hydrostatic_bulk_modulus_GPa": 119}, "structure": {"cell": {"a": 7.137}, "sites": [["Y", "4a", 0, 0, 0], ["Nb", "4c", 0.25, 0.25, 0.25], ["Fe", "16e", 0.6248, 0.6248, 0.6248]], "relaxed_in": "r²SCAN", "starting_structure": "a calculated one from the Alexandria database"}, "ground_state": {"method": "r²SCAN", "program": "dft", "energy_above_hull_meV_per_atom": 77, "magnetic_order": "ferrimagnetic"}, "notes_on_the_results": {"notes": ["With 2% less and more volume (steps of 0.02 in ln V), and the shape and atoms relaxed, in the same magnetic order, the pressure changes by +2.48 and −2.26 GPa, which is a bulk modulus of 119 GPa.", "The integral of the spin density's size, which is 2.23 μB per atom, changes by −2.24% when squeezed and by +2.20% when stretched, so d ln m/d ln V is 1.11. The net moment changes by −0.129 and +0.131 μB per formula unit."]}, "run_times": {"this_property": ["r²SCAN relaxation in a fixed cell, 3 runs (6 atoms, 1,024 k-points, spin-polarised): from 12 s (1 step) to 17 s (3 steps) on 16 vCPUs (Intel Xeon), summing to 45 s."]}}